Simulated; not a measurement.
{"material": "amorphous SiO₂/largely crystalline HfO₂ with an oxide layer of 75% Ti and 25% Ta", "family": "dipole layers between amorphous silica and largely crystalline hafnia", "design": {"dopant": "Ti", "codopant": "Ta", "share": 25}, "added_cations_1e14_per_cm2": {"Ta": 1.81, "Ti": 5.44}, "method": "Learned potentials made this structure. NEP89 quenched the two films, and PET-MAD relaxed them, and then, with every mass set to 25 u, melted the middle of the stack at 5000 K, held it at 3200 K for 4.5 ps, cooled it to 1400 K in 9 ps and then to 100 K, and relaxed it. r²SCAN at 500 eV (PAW, Γ point, dipole correction) then relaxed it for up to 12 steps, towards 0.12 eV/Å. Atoms tagged 0 stayed where the potentials put them, and those tagged 2 moved as one body. The undoped stacks' and crystalline oxides' values were calculated beforehand in the DFT code, with the same PAW files. A threshold shift is the vacuum step of a blank, which is the same stack with a layer of HfO₂, less this stack's.", "check_against_measurements": "This method missed its check: for six elements, differences between mean shifts were 0.32 V off, where 0.25 was allowed and predicting no change gives 0.44. That supports a large change's direction, and not its size. The other quantities are unchecked. Measured with Ti alone, in other stacks: about +0.25 V for 1 nm of its oxide (Maeng et al., Applied Physics Letters 96, 082905, 2010).", "limits": "There is no silicon channel, gate metal or fixed charge, and the layer was put at the interface by hand. The potentials have no explicit long-range electrostatics. PET-MAD's energies favour large dipoles more than r²SCAN's do, so it probably exaggerates differences between layers. The slab's free faces can set its gap. The melt's height is fixed by an assumed volume for each oxide, which the added thickness mostly repeats.", "note": "This is one small glass. Its step scatters from glass to glass by 0.6 to 1.2 V, depending on the layer, so only the mean of many is a prediction. A state's shares are as the DFT code divides it among the atoms, and another division would give other shares.", "zero_of_the_shifts": "The blank only adds HfO₂ to HfO₂, which should shift nothing, yet its vacuum step lies 0.26 ± 0.05 V from that of the stack with no layer, for an unknown cause. So the zero of these shifts is unsure by about that much, and those from the blank were mostly more negative than the measured ones.", "threshold_shift_of_all_cells_V": {"mean": -0.002, "standard_error": 0.066, "cells": 128, "mean_from_the_stack_with_no_layer": 0.263}, "r2SCAN": {"vacuum_step_hafnia_less_silica_eV": -2.075, "slab_gap_eV": 3.071, "highest_filled_state_shares": {"O": 0.94, "Si": 0.0, "Hf": 0.03, "Ti": 0.02, "Ta": 0.01}, "lowest_empty_state_shares": {"O": 0.2, "Si": 0.0, "Hf": 0.04, "Ti": 0.76, "Ta": 0.0}, "threshold_shift_V": 0.809, "largest_force_left_eV_per_angstrom": 0.105, "dopants": {"Ta": {"effective_coordination_number": 5.18, "oxygen_bond_angstrom": 1.941, "share_of_its_oxygens_on_Si": 0.3, "share_of_its_oxygens_on_Hf": 0.2}, "Ti": {"effective_coordination_number": 4.28, "oxygen_bond_angstrom": 1.874, "share_of_its_oxygens_on_Si": 0.18, "share_of_its_oxygens_on_Hf": 0.55}}, "Si_O_Si_bridges": 44, "oxygens_on_one_Si": 8, "O_O_bonds": 0}, "structure_from_the_learned_potentials": {"cell_angstrom": [10.5, 10.5, 29.0], "elements": "O O Si O O O O O O Si Si O Si Si Si O O O Si O O O Si O O O Si Si O O Si O O O Si O Si O O Si O O O O O Si O Si O Si Si O O Si Si Si O O O O O Si O O O O Si Si O O O O Hf O O Hf Hf O O Hf O O O Hf O O O O O O O O O Hf O O O Hf Hf O O Hf O Hf O O Hf O Hf O Hf O O O Hf O Hf Hf O O O O O Hf Hf O Hf Hf Hf Hf O O O O O O Hf O O O O Hf O O Ti O Ti O O Ta O O O O O O O Ta O O O Ti O Ti Ti O O O Ti", "tags": "0111101110000010111110111110000101101110001000100110001101101110110101012112212111112221121122221122211112222121211112222211211211111122112222221111111111111111111111111", "positions_angstrom": [[4.499, 5.243, 7.991], [1.984, 2.641, 9.618], [6.58, 4.081, 11.524], [5.807, 1.602, 16.601], [2.636, 8.351, 11.687], [5.368, 9.921, 7.821], [6.207, 4.728, 12.957], [9.792, 0.236, 14.264], [8.786, 8.2, 9.631], [0.792, 3.009, 8.641], [7.914, 2.068, 6.367], [8.447, 5.785, 8.5], [2.76, 0.124, 5.627], [0.438, 2.083, 5.856], [7.851, 6.857, 9.613], [2.792, 8.955, 5.213], [0.69, 9.238, 10.226], [7.317, 0.47, 13.514], [9.79, 8.704, 10.843], [9.311, 4.069, 15.939], [9.239, 1.868, 12.146], [0.823, 3.657, 5.472], [8.692, 6.781, 12.549], [6.367, 1.03, 9.764], [5.542, 8.826, 13.526], [8.117, 3.995, 11.064], [2.601, 2.118, 10.997], [3.788, 9.513, 8.014], [1.086, 4.467, 7.922], [6.609, 2.054, 5.362], [2.963, 7.455, 6.044], [6.299, 6.982, 9.138], [4.731, 3.863, 5.737], [6.233, 2.54, 11.88], [5.092, 5.897, 9.368], [4.02, 1.155, 5.208], [3.092, 6.814, 11.388], [9.09, 9.872, 11.731], [6.295, 6.407, 14.912], [8.201, 5.135, 7.043], [9.337, 1.757, 5.614], [6.716, 5.608, 6.474], [0.029, 4.123, 12.062], [8.079, 3.522, 7.071], [2.84, 0.066, 7.246], [6.01, 0.874, 8.236], [5.662, 4.706, 10.333], [5.057, 2.26, 5.894], [9.622, 5.495, 6.273], [9.501, 3.189, 11.228], [5.481, 1.443, 11.018], [3.342, 8.028, 7.521], [1.396, 0.926, 5.166], [5.08, 5.308, 6.462], [2.203, 9.606, 10.724], [1.529, 4.602, 12.427], [7.493, 1.018, 7.557], [2.415, 3.213, 12.193], [7.727, 6.504, 11.233], [1.676, 6.366, 6.061], [3.884, 6.742, 9.995], [5.756, 10.435, 13.352], [10.011, 2.961, 9.684], [4.261, 6.503, 5.663], [3.326, 9.668, 9.561], [10.028, 7.388, 11.799], [0.707, 5.04, 6.41], [8.898, 0.472, 12.921], [0.707, 1.94, 7.438], [1.936, 0.324, 15.651], [5.08, 1.998, 7.507], [5.233, 0.111, 11.854], [9.123, 4.603, 22.295], [5.614, 10.047, 20.155], [7.864, 4.501, 18.205], [3.871, 2.017, 23.4], [7.371, 2.017, 23.402], [6.55, 4.162, 16.002], [5.62, 5.966, 23.775], [0.072, 0.564, 16.194], [2.112, 10.128, 20.211], [5.663, 5.215, 20.182], [9.103, 10.11, 20.111], [5.549, 8.987, 18.399], [0.367, 8.74, 22.019], [9.124, 3.161, 23.824], [3.871, 8.739, 22.016], [4.159, 4.042, 15.085], [0.143, 4.555, 18.334], [3.875, 6.017, 21.816], [9.057, 7.262, 19.985], [0.364, 7.508, 14.889], [7.365, 8.738, 22.017], [9.116, 9.852, 22.302], [7.369, 6.019, 21.816], [9.116, 0.717, 23.774], [4.197, 7.642, 18.788], [0.286, 6.107, 19.705], [5.619, 9.856, 22.305], [7.375, 3.489, 22.008], [2.12, 3.159, 23.818], [0.387, 1.084, 19.604], [7.108, 7.702, 18.538], [2.043, 3.668, 17.997], [8.563, 6.752, 16.162], [0.371, 6.02, 21.815], [5.624, 4.605, 22.293], [5.62, 0.72, 23.781], [0.368, 7.262, 23.405], [0.246, 7.661, 18.324], [3.869, 7.263, 23.405], [2.297, 8.018, 16.714], [9.115, 8.407, 23.829], [3.389, 2.335, 17.042], [9.042, 8.741, 18.591], [7.229, 9.235, 15.601], [7.543, 5.867, 19.659], [0.369, 2.016, 23.399], [2.119, 5.964, 23.771], [3.873, 3.488, 22.006], [2.119, 0.717, 23.772], [0.367, 0.768, 21.815], [0.533, 10.209, 18.198], [7.306, 1.123, 19.765], [7.366, 7.263, 23.406], [2.141, 4.716, 19.962], [3.816, 5.88, 19.654], [2.119, 9.851, 22.3], [3.8, 0.537, 16.155], [2.071, 8.666, 18.575], [4.9, 9.182, 16.45], [4.086, 4.561, 18.034], [2.152, 2.163, 19.581], [3.874, 6.938, 14.986], [3.877, 0.768, 21.817], [2.119, 8.406, 23.827], [3.841, 1.075, 19.767], [5.588, 2.08, 19.567], [7.366, 0.769, 21.818], [0.371, 3.489, 22.004], [5.616, 8.41, 23.834], [2.123, 4.603, 22.293], [9.12, 5.966, 23.773], [5.622, 3.163, 23.82], [5.026, 3.519, 16.658], [2.127, 0.599, 11.406], [5.781, 8.179, 15.136], [8.28, 7.998, 13.56], [2.08, 7.185, 19.926], [1.977, 6.624, 15.458], [1.827, 5.3, 13.867], [4.114, 6.237, 12.503], [9.461, 9.38, 16.588], [8.666, 1.596, 16.524], [3.72, 10.315, 18.207], [9.157, 4.832, 20.322], [7.28, 10.362, 18.113], [4.838, 5.461, 14.055], [4.123, 2.07, 10.52], [1.899, 5.73, 11.307], [8.716, 5.52, 13.583], [9.172, 8.139, 15.182], [0.524, 2.201, 17.518], [9.26, 3.48, 17.683], [8.07, 5.194, 15.304], [4.784, 0.647, 14.412], [1.892, 5.227, 16.646], [9.028, 2.093, 19.3], [7.262, 0.547, 16.299]]}, "structure_after_r2SCAN": {"cell_angstrom": [10.5, 10.5, 29.0], "elements": "O O Si O O O O O O Si Si O Si Si Si O O O Si O O O Si O O O Si Si O O Si O O O Si O Si O O Si O O O O O Si O Si O Si Si O O Si Si Si O O O O O Si O O O O Si Si O O O O Hf O O Hf Hf O O Hf O O O Hf O O O O O O O O O Hf O O O Hf Hf O O Hf O Hf O O Hf O Hf O Hf O O O Hf O Hf Hf O O O O O Hf Hf O Hf Hf Hf Hf O O O O O O Hf O O O O Hf O O Ti O Ti O O Ta O O O O O O O Ta O O O Ti O Ti Ti O O O Ti", "tags": "0111101110000010111110111110000101101110001000100110001101101110110101012112212111112221121122221122211112222121211112222211211211111122112222221111111111111111111111111", "positions_angstrom": [[4.499, 5.243, 7.991], [1.884, 2.558, 9.679], [6.584, 4.098, 11.514], [5.595, 1.687, 16.729], [2.711, 8.268, 11.74], [5.368, 9.921, 7.821], [6.348, 4.716, 12.994], [9.84, 0.277, 14.082], [8.849, 8.192, 9.525], [0.792, 3.009, 8.641], [7.914, 2.068, 6.367], [8.447, 5.785, 8.5], [2.76, 0.124, 5.627], [0.438, 2.083, 5.856], [7.865, 6.885, 9.559], [2.792, 8.955, 5.213], [0.869, 9.072, 10.07], [7.419, 0.31, 13.108], [9.935, 8.641, 10.677], [8.952, 3.882, 15.763], [9.278, 1.874, 11.99], [0.823, 3.657, 5.472], [8.765, 6.842, 12.436], [6.271, 1.003, 9.794], [5.533, 8.753, 13.299], [8.087, 4.007, 10.992], [2.533, 2.037, 11.037], [3.788, 9.513, 8.014], [1.086, 4.467, 7.922], [6.609, 2.054, 5.362], [2.963, 7.455, 6.044], [6.31, 7.002, 9.095], [4.731, 3.863, 5.737], [6.199, 2.57, 11.871], [5.117, 5.91, 9.353], [4.02, 1.155, 5.208], [3.174, 6.718, 11.45], [9.354, 9.876, 11.531], [6.351, 6.532, 14.768], [8.201, 5.135, 7.043], [9.337, 1.757, 5.614], [6.716, 5.608, 6.474], [-0.028, 4.179, 11.924], [8.079, 3.522, 7.071], [2.84, 0.066, 7.246], [6.01, 0.874, 8.236], [5.665, 4.732, 10.342], [5.057, 2.26, 5.894], [9.622, 5.495, 6.273], [9.473, 3.213, 11.105], [5.392, 1.499, 11.027], [3.342, 8.028, 7.521], [1.396, 0.926, 5.166], [5.08, 5.308, 6.462], [2.302, 9.5, 10.727], [1.475, 4.538, 12.374], [7.493, 1.018, 7.557], [2.268, 3.088, 12.253], [7.753, 6.549, 11.178], [1.676, 6.366, 6.061], [3.95, 6.748, 10.051], [5.88, 10.344, 13.237], [9.939, 3.003, 9.563], [4.261, 6.503, 5.663], [3.434, 9.646, 9.588], [10.118, 7.341, 11.664], [0.707, 5.04, 6.41], [9.008, 0.439, 12.696], [0.707, 1.94, 7.438], [1.888, 0.197, 15.493], [5.08, 1.998, 7.507], [5.01, 0.265, 11.966], [8.903, 4.37, 22.153], [5.404, 9.844, 20.032], [7.557, 4.203, 18.062], [3.652, 1.784, 23.259], [7.152, 1.785, 23.261], [6.163, 4.37, 15.735], [5.401, 5.733, 23.634], [-0.023, 0.435, 16.004], [1.927, 9.93, 20.092], [5.426, 5.009, 20.051], [8.898, 9.851, 19.932], [5.336, 8.796, 18.286], [0.148, 8.507, 21.877], [8.904, 2.928, 23.683], [3.651, 8.506, 21.874], [3.947, 3.841, 14.931], [-0.136, 4.387, 18.168], [3.656, 5.785, 21.675], [8.801, 7.025, 19.779], [0.345, 7.44, 14.758], [7.146, 8.505, 21.876], [8.896, 9.619, 22.16], [7.15, 5.786, 21.675], [8.897, 0.485, 23.633], [3.963, 7.488, 18.701], [0.051, 5.921, 19.558], [5.399, 9.623, 22.163], [7.156, 3.256, 21.867], [1.901, 2.926, 23.677], [0.166, 0.857, 19.489], [6.849, 7.474, 18.374], [1.77, 3.512, 17.855], [8.538, 6.618, 16.135], [0.152, 5.787, 21.674], [5.404, 4.373, 22.152], [5.4, 0.488, 23.64], [0.148, 7.03, 23.263], [0.042, 7.539, 18.233], [3.65, 7.031, 23.263], [2.17, 7.93, 16.601], [8.896, 8.174, 23.688], [3.138, 2.246, 16.881], [8.768, 8.502, 18.38], [7.124, 9.18, 15.452], [7.298, 5.612, 19.491], [0.15, 1.783, 23.257], [1.899, 5.731, 23.63], [3.654, 3.255, 21.865], [1.9, 0.484, 23.63], [0.148, 0.536, 21.674], [0.466, 10.122, 18.024], [7.084, 0.908, 19.618], [7.146, 7.03, 23.264], [1.901, 4.515, 19.83], [3.573, 5.71, 19.532], [1.899, 9.618, 22.158], [3.689, 0.459, 16.098], [1.862, 8.502, 18.455], [4.769, 9.1, 16.361], [3.851, 4.424, 17.917], [1.905, 1.968, 19.411], [3.864, 6.724, 15.043], [3.658, 0.536, 21.676], [1.9, 8.174, 23.686], [3.619, 0.924, 19.666], [5.377, 1.893, 19.558], [7.147, 0.536, 21.677], [0.152, 3.256, 21.863], [5.397, 8.177, 23.692], [1.904, 4.37, 22.152], [8.9, 5.733, 23.632], [5.402, 2.93, 23.678], [4.775, 3.438, 16.567], [2.142, 0.488, 11.416], [5.65, 8.177, 14.971], [8.37, 8.099, 13.397], [1.847, 6.977, 19.795], [1.912, 6.49, 15.371], [1.672, 5.234, 13.824], [4.136, 6.063, 12.588], [9.404, 9.226, 16.434], [8.41, 1.376, 16.319], [3.54, 10.224, 18.066], [8.921, 4.611, 20.177], [7.035, 10.179, 17.954], [4.916, 5.287, 14.153], [4.049, 2.158, 10.539], [1.983, 5.636, 11.286], [8.809, 5.64, 13.54], [9.15, 7.98, 15.068], [0.297, 2.106, 17.238], [9.007, 3.266, 17.487], [7.93, 5.204, 15.114], [5.284, 0.506, 14.616], [1.696, 5.154, 16.605], [8.83, 1.844, 19.124], [6.919, 0.47, 16.135]]}, "run_times": ["melt and quench of 2 cells with the learned potential PET-MAD, 64 runs (169 atoms): 2,321 to 8,262 s each on 4 vCPUs (AMD EPYC, Intel Xeon).", "r²SCAN relaxation, 128 runs (169 atoms): 108 to 1,834 s each on 16 vCPUs (AMD EPYC, Intel Xeon).", "HSE06 single point, 4 runs (169 atoms): 456 to 996 s each on 16 vCPUs (AMD EPYC, Intel Xeon)."]}